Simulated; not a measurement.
{"formula": "YAm6O12", "space_group": "R-3", "property": "magnetic ground state among collinear orders", "method": {"name": "r²SCAN", "program": "dft", "known_error": "On compounds of Ce, Yb and the actinides in our tests, it told rightly whether a magnet has a net moment or is an antiferromagnet in 29 of 41, and gave moments to 30 of 43 that have no magnetic order."}, "notes": ["The moments are spins alone, and a site's is that within a sphere whose radius is about 0.4 of its atom's shortest bond.", "A label such as O1 counts that element's sites, in the structure's order.", "The values with spin–orbit coupling rest on a further run, with no atom moved and the spins started along c. All the others leave it out.", "The polarisation is averaged over about 0.1 eV.", "Nearly all the compounds of Am from which the hull is built are copies of like elements' compounds, so a missing competing phase is likelier than usual.", "A partly filled 5f shell has several states in r²SCAN, and a calculation can end in one that is up to 0.1 eV per atom above the lowest, with another gap and another ranking of the magnetic orders. In our tests against measurement, r²SCAN bound trivalent americium too weakly, by about 0.8 eV for each Am atom, and tetravalent by 0.4. So it can make americium divalent where it really isn't.", "The moments on americium are the spins alone, without the orbital moment, which opposes the spin and is usually as large or larger. The real moments on americium, and their order, may be quite different, or they may vanish.", "The fillings of the 5f orbitals in these states weren't compared, so some of the difference between them may not be a coupling of the spins.", "r²SCAN can give a metal moments that are too large, or that the real one lacks, and can choose the wrong order."], "caution": "Some of these results are doubtful; see the notes after them.", "values": {"magnetic_order": "ferromagnetic", "kind_of_order_is_decided_in_this_method": true, "net_moment_μB_per_formula_unit": 33.0, "magnetisation_T": 1.37, "site_moments_μB": {"Am": 5.04, "O1": -0.13, "O2": -0.07}, "spin_polarisation_at_fermi_level_percent": 100, "whole_band_gap_of_the_insulating_spin_eV": 4.05, "with_spin_orbit": {"sizes_of_spin_moments_μB": {"Am": 4.84}, "net_spin_moment_μB_per_formula_unit": 32.03}, "without_it_on_the_same_k_points": {"sizes_of_spin_moments_μB": {"Am": 5.04}, "net_spin_moment_μB_per_formula_unit": 33.0}, "list_of_orders": [{"order": "parallel spins", "energy_meV_per_magnetic_atom": 0}, {"order": "spins opposed in half of the Am–Am pairs at 3.68 Å and none at 3.70 Å", "energy_meV_per_magnetic_atom": 25}, {"order": "spins opposed in none of the Am–Am pairs at 3.68 Å and 1/3 at 3.70 Å", "energy_meV_per_magnetic_atom": 34}, {"order": "spins opposed in 1/3 of the Am–Am pairs at 3.68 Å and 2/3 at 3.70 Å", "energy_meV_per_magnetic_atom": 50}, {"order": "spins opposed in all of the Am–Am pairs at 3.68 Å and none at 3.70 Å", "energy_meV_per_magnetic_atom": 52}]}, "structure": {"cell": {"a": 10.146, "c": 9.425}, "sites": [["Y", "3a", 0, 0, 0], ["Am", "18f", 0.0479, 0.2558, 0.6567], ["O", "18f", 0.034, 0.223, 0.4002], ["O", "18f", 0.0402, 0.215, 0.8923]], "relaxed_in": "r²SCAN", "starting_structure": "a guess, made by putting other elements into another crystal's structure, with its cell estimated from like compounds, by learned potentials and a fit to DFT's volumes"}, "ground_state": {"method": "r²SCAN", "program": "dft", "energy_above_hull_meV_per_atom": 14}, "notes_on_the_results": {"notes": ["By their coarse meshes of k-points, the list's energies can be several meV off.", "This is the lowest state found from ten collinear starts. The list's distances and energies, per Am, are from rougher runs with fewer k-points, on the structure relaxed from parallel spins. With the two compared states relaxed and with the full k-points, the best other state of short period (spins opposed in none of the pairs at 3.68 Å and 1/3 at 3.70 Å) lies 32 meV per Am higher. An order that turns over less often, as with two layers up and two down, or unevenly, as with one spin in four, lies closer to parallel spins, at +25 meV per Am in the rougher runs, but isn't counted as the best other state. The list leaves out further states, from +58 up.", "It is a half-metal, with its gap in the minority spin. r²SCAN puts the filled 5f levels of americium too high and the empty ones too low, which can close a gap, and then makes its magnetic order and spin polarisation unreliable. Such salts are usually insulators, so the real crystal may well have a gap."]}}